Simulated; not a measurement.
{"formula": "SrNb8O14", "space_group": "Pbam", "property": "relaxed structure and formation energy", "method": {"name": "r²SCAN", "program": "dft", "known_error": "On oxides and halides in our tests, it missed measured formation enthalpies by 0.07 eV per atom and volumes by 1% on average. Its competing phases and elements may have used any of our builds. Put on one zero, their energies agreed within 0.13 meV per atom in nine of ten, but about one magnetic run in fifty ended in another state."}, "notes": ["A learned potential took the relaxation's first steps, and DFT finished it. No distortion of lower symmetry was looked for, except any that an order of spins or orbitals brings, so the crystal may be unstable against one.", "The hull is built from a list of measured and predicted phases of these elements, in the same method. Most of those were relaxed by a learned potential and then loosely by DFT, which in a few left the potential's cell as it was.", "In our tests the cohesive energies of 22 transition metals missed by 0.4 eV per atom on average, and a compound carries its elements' errors in proportion.", "A label such as Nb1 counts that element's sites, in the structure's order.", "The formation energy is relative to fcc Sr (ferromagnetic in r²SCAN, unlike the real metal; the moments lower that metal by about 8 meV per Sr atom), bcc Nb and O₂ molecules.", "Our list of phases has no other structure of this formula, so none was compared."], "caution": "Some of these results are doubtful; see the notes after them.", "values": {"formation_energy_eV_per_atom": -2.769, "energy_above_hull_meV_per_atom": 0, "cohesive_energy_eV_per_atom": 6.81, "band_gap_eV": 0.41, "gap_is_direct": false, "least_direct_gap_eV": 0.43, "density_g_per_cm3": 6.19, "volume_Å3_per_atom": 12.31, "magnetic_order": "none", "dimensions_of_bonding": 3, "is_polar": false, "nearest_neighbours_Å": {"Nb–O": 1.94, "Sr–O": 2.69}, "neighbours": {"Sr": "12 O at 2.69 to 2.97 Å [SrO₁₂ cuboctahedron]", "Nb1 and Nb3": "5 O at 2.03 to 2.18 Å and 4 Nb at 2.75 to 2.84 Å [NbO₅ square pyramid]", "Nb2": "6 O at 1.94 to 2.04 Å [NbO₆ octahedron, angles 84 to 97°]", "O1": "2 Nb at 1.99 Å (180° apart) and 2 Sr at 2.97 Å", "O2": "4 Nb at 2.13 Å", "O3, O5 and O6": "3 Nb at 2.02 to 2.18 Å and 1 Sr at 2.69 to 2.93 Å", "O4": "3 Nb (1 at 1.94 and 2 at 2.16 Å)"}, "shortest_distances_of_other_pairs_Å": {"Sr–Nb": 3.58}, "lowest_mixture_of_other_formulas": [{"formula": "Nb2O3", "space_group": "R-3", "share_of_atoms": 0.522, "formation_energy_eV_per_atom": -2.586, "structure_is_by_analogy": true}, {"formula": "SrNb5O8", "space_group": "P4/m", "share_of_atoms": 0.243, "formation_energy_eV_per_atom": -2.695, "structure_is_by_analogy": true}, {"formula": "SrNb2O6", "space_group": "P2_1/c", "share_of_atoms": 0.235, "formation_energy_eV_per_atom": -3.131, "structure_is_from": "the Materials Project"}], "energy_above_that_mixture_meV_per_atom": -29}, "measured": ["Measured at an unlisted temperature: a = 9.257 Å, b = 10.301 Å and c = 5.954 Å (Köhler et al., Journal of the Less-Common Metals 142, 123, 1988; COD 1530189). The relaxed volume is 0.3% smaller. In the measured cell, the relaxed fractional coordinates put every atom within 0.04 Å of its measured place.", "Measured: volume 12.34 Å³/atom (diffraction)."], "structure": {"cell": {"a": 9.255, "b": 10.281, "c": 5.949}, "sites": [["Sr", "2a", 0, 0, 0], ["Nb", "4g", 0.1195, 0.335, 0], ["Nb", "4h", 0.117, 0.8371, 0.5], ["Nb", "8i", 0.1253, 0.5767, 0.2313], ["O", "2b", 0, 0, 0.5], ["O", "2d", 0, 0.5, 0.5], ["O", "4g", 0.2365, 0.1514, 0], ["O", "4h", 0.233, 0.6802, 0.5], ["O", "8i", 0.0057, 0.7537, 0.2466], ["O", "8i", 0.2393, 0.9136, 0.2468]], "relaxed_in": "r²SCAN", "before_relaxation": {"source": "a measured one from the Crystallography Open Database", "space_group": "Pbam", "cell": {"a": 9.257, "b": 10.301, "c": 5.954}, "sites": [["Sr", "2a", 0, 0, 0], ["Nb", "4g", 0.1207, 0.335, 0], ["Nb", "4h", 0.1159, 0.8369, 0.5], ["Nb", "8i", 0.126, 0.5768, 0.232], ["O", "2b", 0, 0, 0.5], ["O", "2d", 0, 0.5, 0.5], ["O", "4g", 0.2372, 0.152, 0], ["O", "4h", 0.2361, 0.679, 0.5], ["O", "8i", 0.0053, 0.7537, 0.2472], ["O", "8i", 0.2393, 0.9133, 0.2469]]}}, "notes_on_the_results": {"notes": ["With a gap as narrow as this crystal's, r²SCAN can put the wrong valley lowest, as it does in Ge.", "Through its 12 O, Sr shares faces with 6 Nb, edges with 6 Nb, and corners with 2 Sr and 4 Nb. Through its 5 O, Nb1 shares a face with 1 Sr, an edge with 1 Sr, and corners with 10 Nb (Nb–O–Nb 83 to 176°). Through its 6 O, Nb2 shares faces with 2 Sr, edges with 2 Nb, and corners with 7 Nb (Nb–O–Nb 132 to 180°). Through its 5 O, Nb3 shares edges with 1 Sr and 2 Nb, and corners with 1 Sr and 7 Nb (Nb–O–Nb 83 to 180°).", "The relaxed crystal is itself among the listed phases, one from the Materials Project, and the Materials Project or the COD lists a sample in its space group.", "No lower state came from starting with parallel or opposed spins.", "The band gap is indirect, from a point near k = (0.04, 0.1, 0.22) to Γ. At their nearest, the two edges' k-points lie 0.24 Å⁻¹ apart. The least direct gap lies at Γ. Here k is in the reciprocal axes of the conventional cell.", "In r²SCAN, a gap as narrow as this crystal's is often half the real one, or less."]}, "run_times": {"relaxation_and_ground_state": ["The learned potential PET-MAD, first guess at the structure, which DFT may not use (46 atoms): 23 s on 4 vCPUs (AMD EPYC).", "r²SCAN single point, 4 runs (46 atoms): from 16 s (72 k-points) to 36 s (24 k-points, spin-polarised, light settings) on 16 vCPUs (AMD EPYC), summing to 90 s.", "r²SCAN single point (46 atoms, 24 k-points, light settings): 23 s on 4 vCPUs (AMD EPYC).", "r²SCAN relaxation (46 atoms, 54 k-points, 8 steps): 33 s on 16 vCPUs (AMD EPYC).", "r²SCAN single point with band energies, 3 runs (46 atoms, 54 k-points): from 20 s (bands at 19 k-points) to 32 s (bands at 69 k-points) on 16 vCPUs (AMD EPYC), summing to 72 s.", "Together these used 55 vCPU-minutes."]}}